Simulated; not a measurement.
{"formula": "C8H8Br2CoN2S2", "space_group": "C2/c", "property": "orbital make-up of the electronic states", "method": {"name": "r²SCAN+rVV10, with Löwdin's projections of the states", "program": "our DFT code", "known_error": "In our tests on 61 crystals, our DFT code and VASP agreed within 0.05 eV on a centre and 1 point on a share nine times in ten, but another choice of orbitals often changes a share by 10 to 60% of itself, and typically moves a centre by 0.1 eV, or by 0.3 for an early metal's d and 0.7 for a metal's p."}, "notes": ["Our DFT code projects the states on free atoms' orbitals, made orthogonal by Löwdin's method, and our own script averages over energy, so counts and shares are approximate.", "A shell's centre is the mean energy of the middle 80% of its filled states, over all its element's atoms, and its marks are the means around their 10% and 90% points. Its count includes its share of the bonds, so a formally empty shell has one too.", "Energies are from the valence-band top, and states are counted down to −12 eV. A shell may have gaps between its marks, so its centre is a mean and needn't be a level. Weight in a distant band can pull a mark far out, and the centre too.", "The shares of the highest filled and the lowest empty state are means over any states that are degenerate with them. Those within 0.3 eV can differ, since a flatter band nearby can outweigh that state.", "The rest of the states lies in shells that aren't named, such as most elements' outer s, or in no orbital, as between the atoms. Most metals' empty p shells aren't projected on, so their neighbours' counts and shares take in part of that weight.", "These states are calculated without spin–orbit coupling, which would split Br 4p.", "The remaining notes are on the crystal's structure and ground state.", "Without a U, the gap in r²SCAN+rVV10 of a compound with moments on an open d shell can be several times too narrow.", "r²SCAN+rVV10 can choose the wrong magnetic order, or give one to a crystal that really has none."], "caution": "Some of these results are doubtful; see the notes after them.", "structure": {"cell": {"a": 10.464, "b": 15.94, "c": 7.299, "beta": 103.33}, "sites": [["N", "8f", 0.2496, 0.1562, 0.1246], ["H", "4e", 0, 0.3346, 0.25], ["H", "4e", 0, 0.645, 0.25], ["H", "8f", 0.1619, 0.1854, 0.0756], ["H", "8f", 0.1983, 0.4115, 0.4121], ["H", "8f", 0.1872, 0.3159, 0.7649], ["Co", "4e", 0, 0.8788, 0.25], ["C", "4e", 0, 0.4025, 0.25], ["C", "4e", 0, 0.577, 0.25], ["C", "8f", 0.1112, 0.4457, 0.3421], ["C", "8f", 0.1131, 0.4665, 0.8398], ["C", "8f", 0.2346, 0.4215, 0.9284], ["S", "8f", 0.1505, 0.0285, 0.9055], ["Br", "8f", 0.081, 0.2102, 0.5401]], "relaxed_in": "r²SCAN+rVV10", "starting_structure": "a measured one from the Crystallography Open Database"}, "values": {"filled_shells": {"N 2p": {"electrons_per_atom": 3.8, "centre_eV": -6.79, "lower_mark_eV": -10.3, "upper_mark_eV": -1.8}, "H 1s": {"electrons_per_atom": 0.6, "centre_eV": -7.17, "lower_mark_eV": -10.3, "upper_mark_eV": -4.0}, "Co 3d": {"electrons_per_atom": 7.4, "centre_eV": -2.19, "lower_mark_eV": -4.1, "upper_mark_eV": -0.3}, "C 2p": {"electrons_per_atom": 2.6, "centre_eV": -5.51, "lower_mark_eV": -9.8, "upper_mark_eV": -1.9}, "S 3p": {"electrons_per_atom": 4.3, "centre_eV": -2.62, "lower_mark_eV": -6.2, "upper_mark_eV": -0.7}, "Br 4p": {"electrons_per_atom": 5.6, "centre_eV": -2.16, "lower_mark_eV": -3.7, "upper_mark_eV": -0.9}}, "shares_within_0.3_eV_of_the_valence_band_top_percent": {"Co 3d": 62, "S 3p": 15, "Br 4p": 11, "C 2p": 6, "N 2p": 5, "the rest": 1}, "shares_within_0.3_eV_of_the_conduction_band_bottom_percent": {"Co 3d": 49, "C 2p": 26, "N 2p": 9, "Br 4p": 8, "S 3p": 2, "the rest": 6}, "shares_of_the_highest_filled_state_percent": {"Co 3d": 55, "S 3p": 19, "Br 4p": 13, "C 2p": 8, "N 2p": 5, "the rest": 1}, "shares_of_the_lowest_empty_state_percent": {"Co 3d": 49, "C 2p": 26, "N 2p": 9, "Br 4p": 8, "S 3p": 1, "H 1s": 1, "the rest": 7}}, "ground_state": {"method": "r²SCAN+rVV10", "program": "our DFT code", "energy_above_hull_meV_per_atom": 226, "magnetic_order": "antiferromagnetic"}, "notes_on_the_results": {"notes": ["What a shell has below the lowest energy that is counted, as in the 2s bands of N, O and F, is left out, so its count can be short. That limit may run through a band here, so the marks and centres of N 2p and H 1s may depend on it."]}, "run_times": {"this_property": ["Our DFT code, r²SCAN+rVV10 single point with density of states (46 atoms, 36 k-points, 392-point k-mesh for the density of states, spin-polarised): 5.8 min on 16 vCPUs (AMD EPYC)."]}}